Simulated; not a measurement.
{"formula": "Pb2Nb2O3(SeO3)4", "space_group": "C2/c", "property": "electric field gradients and quadrupole couplings", "method": {"name": "r²SCAN", "program": "dft", "known_error": "In our tests on 74 crystals, 83 quadrupole couplings of various elements lay typically 10% from the measured ones, and within 25% four times in five, though small ones can be far off."}, "notes": ["The gradients are for atoms at rest. Vzz is the tensor's principal value of largest size. A coupling is the size of eQVzz/h, for the isotope's tabulated quadrupole moment Q (Stone, IAEA, INDC(NDS)-0833, 2021). A site's number counts its element's sites in the structure's order.", "Spin–orbit coupling is left out, which can move the gradients at and beside Pb. In our tests it moved some heavy elements' by next to nothing, and Bi's in Bi₂Se₃ by over half.", "We haven't compared a gradient at Pb with measurement, so the known error doesn't cover it.", "The remaining notes are on the crystal's structure and ground state.", "In a wide-gap oxide of Ti, V, Nb, Ta, Mo or W, the gap in r²SCAN is typically 0 to 15% below the measured edge of absorption, by our tests."], "values": {"sites": {"Pb": {"Vzz_1e21_V_per_m2": 12.5, "asymmetry": 0.45}, "Nb": {"Vzz_1e21_V_per_m2": 8.21, "asymmetry": 0.41, "Vzz_axis": "along b", "isotope": "93Nb", "quadrupole_coupling_size_MHz": 63.5, "highest_NQR_line_MHz": 10.4}, "Se1": {"Vzz_1e21_V_per_m2": -37.7, "asymmetry": 0.33}, "Se2": {"Vzz_1e21_V_per_m2": -35.4, "asymmetry": 0.14}, "O1": {"Vzz_1e21_V_per_m2": -2.6, "asymmetry": 0.71, "isotope": "17O", "quadrupole_coupling_size_MHz": 1.61, "highest_NQR_line_MHz": 0.446}, "O2": {"Vzz_1e21_V_per_m2": 13.5, "asymmetry": 0.14, "isotope": "17O", "quadrupole_coupling_size_MHz": 8.38, "highest_NQR_line_MHz": 2.5}, "O3": {"Vzz_1e21_V_per_m2": 13.4, "asymmetry": 0.21, "isotope": "17O", "quadrupole_coupling_size_MHz": 8.29, "highest_NQR_line_MHz": 2.46}, "O4": {"Vzz_1e21_V_per_m2": 1.89, "asymmetry": 0.4, "isotope": "17O", "quadrupole_coupling_size_MHz": 1.17, "highest_NQR_line_MHz": 0.341}, "O5": {"Vzz_1e21_V_per_m2": 14.3, "asymmetry": 0.25, "isotope": "17O", "quadrupole_coupling_size_MHz": 8.83, "highest_NQR_line_MHz": 2.62}, "O6": {"Vzz_1e21_V_per_m2": 13.2, "asymmetry": 0.16, "isotope": "17O", "quadrupole_coupling_size_MHz": 8.2, "highest_NQR_line_MHz": 2.45}, "O7": {"Vzz_1e21_V_per_m2": 13.1, "asymmetry": 0.23, "isotope": "17O", "quadrupole_coupling_size_MHz": 8.09, "highest_NQR_line_MHz": 2.4}, "O8": {"Vzz_1e21_V_per_m2": 13.7, "asymmetry": 0.2, "isotope": "17O", "quadrupole_coupling_size_MHz": 8.48, "highest_NQR_line_MHz": 2.53}}}, "structure": {"cell": {"a": 26.686, "b": 7.062, "c": 7.706, "beta": 94.37}, "sites": [["Pb", "8f", 0.2033, 0.1111, 0.3125], ["Nb", "8f", 0.071, 0.492, 0.2385], ["Se", "8f", 0.0797, 0.0754, 0.5147], ["Se", "8f", 0.1888, 0.3911, 0.9384], ["O", "4e", 0, 0.4974, 0.25], ["O", "8f", 0.0747, 0.2286, 0.6891], ["O", "8f", 0.0754, 0.2236, 0.3363], ["O", "8f", 0.0753, 0.4259, 0.0149], ["O", "8f", 0.1407, 0.0221, 0.5307], ["O", "8f", 0.1485, 0.4957, 0.2866], ["O", "8f", 0.217, 0.2343, 0.813], ["O", "8f", 0.2339, 0.4373, 0.4515]], "relaxed_in": "r²SCAN", "starting_structure": "a measured one from the Crystallography Open Database"}, "ground_state": {"method": "r²SCAN", "program": "dft", "energy_above_hull_meV_per_atom": 0, "magnetic_order": "none"}, "notes_on_the_results": {"notes": ["By Löwdin's projections, Nb's d orbitals hold 3.00 electrons, and dxy + dx²−y² − (dxz + dyz)/2 − dz² is +0.11, with z along the axis of Vzz. These counts move charge from anions to cations, so they compare only between sites with like neighbours, and to about 0.03 electron. A positive imbalance makes Vzz more positive, but uneven p orbitals, which aren't counted, often outweigh it."]}, "run_times": {"this_property": ["r²SCAN single point with electric field gradients (46 atoms, 64 k-points): 32 s on 16 vCPUs (AMD EPYC).", "r²SCAN single point (46 atoms, 64 k-points): 45 s on 16 vCPUs (AMD EPYC).", "Together these used 21 vCPU-minutes."]}}